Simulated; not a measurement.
{"formula": "MnMoTeO6", "space_group": "P2_12_12", "property": "electronic permittivity and Born charges", "method": {"name": "HSE06 perturbation theory, with the ions held, on the structure from r²SCAN+U+rVV10 (U = 1.7 eV on Mn and 2.7 eV on Mo), in its magnetic order", "program": "dft", "known_error": "In our tests of HSE06 on 15 magnetic insulators, beside four in which it gave no value or didn't finish, the electronic permittivity was typically 6% from the measured one, and no crystal's mean error was much over 10%, except in two compounds of Eu, whose values were 20 and 51% too high, but no tested crystal was made of layers or chains."}, "notes": ["The indices and the reflectance, at normal incidence, hold well below the gap and above the vibrations, and the polarisability is by Clausius and Mossotti's relation. A single permittivity is a mean over directions, and the single index and the reflectance follow from the mean electronic permittivity. The principal indices are listed lowest first, and the birefringence is their spread.", "Tensors have x along a and y in the plane of a and b, and a Born tensor is that of the atom at its site's listed position, with a row for each direction of the field. An element's sites are numbered in the structure's order.", "The structure's stability wasn't tested in HSE06.", "The values leave out spin–orbit coupling.", "The remaining notes are on the crystal's structure and ground state.", "In our tests on oxides, the gap in r²SCAN with a U missed measured ones by 0.5 eV on average, and was about as often too wide as too narrow.", "r²SCAN+U+rVV10 can choose the wrong magnetic order, or give one to a crystal that really has none."], "values": {"electronic_permittivity": 4.33, "refractive_index": 2.08, "principal_refractive_indices": [1.93, 2.139, 2.165], "birefringence": 0.235, "reflectance_below_the_gap": 0.123, "electronic_polarisability_Å3_per_formula_unit": 15.1, "electronic_permittivity_tensor": [[4.58, 0, 0], [0, 4.69, 0], [0, 0, 3.72]], "born_charges_e": [{"site": "Mn", "mean": 2.53, "tensor": [[2.47, 0.52, 0], [-0.27, 2.37, 0], [0, 0, 2.74]]}, {"site": "Mo", "mean": 5.1, "tensor": [[5.73, 0.27, 0], [0.88, 5.66, 0], [0, 0, 3.92]]}, {"site": "Te", "mean": 4.8, "tensor": [[5.27, -1.38, 0], [-0.87, 6.1, 0], [0, 0, 3.03]]}, {"site": "O1", "mean": -1.59, "tensor": [[-1.44, 1.06, 0.44], [0.99, -1.8, -0.62], [0.45, -0.59, -1.53]]}, {"site": "O2", "mean": -1.98, "tensor": [[-2.04, -0.11, 0.64], [-0.22, -2.07, 0.47], [0.46, 0.18, -1.83]]}, {"site": "O3", "mean": -2.64, "tensor": [[-3.25, 2.09, -0.71], [2.24, -3.2, 0.42], [-0.93, 0.65, -1.47]]}]}, "structure": {"cell": {"a": 5.111, "b": 5.279, "c": 8.885}, "sites": [["Mn", "2a", 0, 0, 0.0222], ["Mo", "2b", 0, 0.5, 0.6864], ["Te", "2b", 0, 0.5, 0.2537], ["O", "4c", 0.1614, 0.2943, 0.5699], ["O", "4c", 0.2136, 0.6767, 0.1144], ["O", "4c", 0.2503, 0.1869, 0.2091]], "relaxed_in": "r²SCAN+U+rVV10 (U = 1.7 eV on Mn and 2.7 eV on Mo)", "starting_structure": "a calculated one from the Materials Project"}, "ground_state": {"method": "r²SCAN+U+rVV10", "program": "dft", "energy_above_hull_meV_per_atom": 22, "magnetic_order": "antiferromagnetic"}, "notes_on_the_results": {"notes": ["Light that passes straight through the layers has indices of 2.139 and 2.165, which differ by 0.026."]}, "run_times": {"this_property": ["HSE06 single point (18 atoms, 18 k-points, spin-polarised): 40 s on 16 vCPUs (AMD EPYC).", "HSE06 DFPT permittivity and Born charges with their ground state (18 atoms, 18 k-points, spin-polarised): 8.9 min on 32 vCPUs (AMD EPYC).", "Together these used 4.9 vCPU-hours."]}}